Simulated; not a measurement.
{"formula": "Mn2Ni3As", "space_group": "R-3m", "property": "orbital make-up of the electronic states", "method": {"name": "r²SCAN, with Löwdin's projections of the states", "program": "our DFT code", "known_error": "In our tests on 61 crystals, our DFT code and VASP agreed within 0.05 eV on a centre and 1 point on a share nine times in ten, but another choice of orbitals often changes a share by 10 to 60% of itself, and typically moves a centre by 0.1 eV, or by 0.3 for an early metal's d and 0.7 for a metal's p."}, "notes": ["Our DFT code projects the states on free atoms' orbitals, made orthogonal by Löwdin's method, and our own script averages over energy, so counts and shares are approximate.", "A shell's centre is the mean energy of the middle 80% of its filled states, over all its element's atoms, and its marks are the means around their 10% and 90% points. Its count includes its share of the bonds, so a formally empty shell has one too.", "Energies are from the Fermi level, and states are counted down to −12 eV, or −17 for As 4s and As 4p. A shell may have gaps between its marks, so its centre is a mean and needn't be a level. Weight in a distant band can pull a mark far out, and the centre too.", "Densities of states are of both spins, and are converged to about 5%, except beside narrow peaks and in dips. Those at the Fermi level are averaged over about 0.1 eV, so beside a steep edge they take in its tail.", "The rest of the states lies in shells that aren't named, such as most elements' outer s, or in no orbital, as between the atoms. Most metals' empty p shells aren't projected on, so their neighbours' counts and shares take in part of that weight.", "The remaining notes are on the crystal's structure and ground state.", "r²SCAN can give a metal moments that are too large, or that the real one lacks, and can choose the wrong order.", "r²SCAN's large moments on Mn made several metals' volumes over 5% too large in our tests."], "caution": "The crystal's structure or ground state is in some doubt; see the notes after the results.", "values": {"filled_shells": {"Mn 3d": {"electrons_per_atom": 5.6, "centre_eV": -3.0, "lower_mark_eV": -4.5, "upper_mark_eV": -1.3}, "Ni 3d": {"electrons_per_atom": 8.9, "centre_eV": -2.22, "lower_mark_eV": -4.1, "upper_mark_eV": -0.9}, "As 4s": {"electrons_per_atom": 1.6, "centre_eV": -12.84, "lower_mark_eV": -13.6, "upper_mark_eV": -6.4}, "As 4p": {"electrons_per_atom": 3.9, "centre_eV": -5.55, "lower_mark_eV": -7.5, "upper_mark_eV": -1.6}}, "states_at_the_fermi_level_per_eV_per_atom": 0.33, "mean_states_per_eV_per_atom_in_ranges_from_the_fermi_level": {"−1.5 to 0 eV": 1.14, "−0.3 to 0 eV": 0.4, "0 to 0.3 eV": 0.32, "0 to 1.5 eV": 0.57}, "shares_at_the_fermi_level_percent": {"Ni 3d": 42, "Mn 3d": 21, "As 4p": 12, "As 4s": 1, "the rest": 24}, "states_at_the_fermi_level_per_eV_per_atom_of_its_element": {"Mn 3d": 0.21, "Ni 3d": 0.28, "As 4s": 0.023, "As 4p": 0.24}}, "structure": {"cell": {"a": 4.872, "c": 11.074}, "sites": [["Mn", "6c", 0, 0, 0.3762], ["Ni", "9d", 0.5, 0, 0.5], ["As", "3a", 0, 0, 0]], "relaxed_in": "r²SCAN", "starting_structure": "a calculated one from the Alexandria database"}, "ground_state": {"method": "r²SCAN", "program": "our DFT code", "energy_above_hull_meV_per_atom": 15, "magnetic_order": "ferromagnetic", "kind_of_order_is_decided_in_this_method": false}, "notes_on_the_results": {"notes": ["Within 1.5 eV of the Fermi level the density of states, per eV and atom and averaged over about 0.1 eV, is highest (2.34) at the lower end of that range. Within 1.5 eV of the Fermi level it is lowest (0.31) at +0.10 eV.", "The remaining notes are on the crystal's structure and ground state.", "The magnetic order is undecided, since the lowest states are too close to rank with confidence."]}, "run_times": {"this_property": ["Our DFT code, r²SCAN single point with density of states (6 atoms, 9×9×9 k-mesh, 17×17×17 k-mesh for the density of states, spin-polarised): 22 s on 16 vCPUs (Intel Xeon)."]}}